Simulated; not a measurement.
{"formula": "Sr3Ga2Al2", "space_group": "C2/m", "property": "Bader charges", "method": {"name": "r²SCAN, with Bader's analysis of the density", "program": "our DFT code", "known_error": "In our tests on over 100 crystals, our DFT code's and VASP's mean charges of an element differed by 0.01 e in the median, and by about 0.3 e at most, in perchlorates, where our DFT code's match a calculation with all the electrons."}, "notes": ["Sites are numbered by element in the order of the structure's list, and are given only where an element's atoms differ by 0.05 e or more.", "A Bader charge is not an oxidation state: in a salt it's usually smaller, and in an alloy it also counts how the atoms share the space.", "Our own script averages the atoms' charges, and gives any maximum of the density on a bond between two like atoms of a non-metal or metalloid to those atoms.", "Electrons between the atoms, as in an electride, count as an atom's unless the density has a maximum there."], "structure": {"cell": {"a": 12.093, "b": 4.451, "c": 8.628, "beta": 115.77}, "sites": [["Sr", "2a", 0, 0, 0], ["Sr", "4i", 0.1888, 0, 0.6355], ["Ga", "4i", 0.4835, 0, 0.6571], ["Al", "4i", 0.3061, 0, 0.0708]], "relaxed_in": "r²SCAN", "starting_structure": "a calculated one from the Alexandria database"}, "values": {"mean_charges_e": {"Sr": 1.32, "Ga": -1.49, "Al": -0.49}, "charges_of_unlike_sites_e": {"Sr1": 1.36, "Sr2": 1.29}, "mean_basin_volumes_Å3": {"Sr": 22.6, "Ga": 41.6, "Al": 29.1}}, "ground_state": {"method": "r²SCAN", "program": "our DFT code", "energy_above_hull_meV_per_atom": 63, "magnetic_order": "none"}, "run_times": {"this_property": ["Our DFT code, r²SCAN single point with Bader charges (7 atoms, 450 k-points): 10 s on 16 vCPUs (AMD EPYC)."]}}